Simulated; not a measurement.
{"formula": "Sr2MnAs2", "space_group": "Ibam", "property": "infrared spectrum", "method": {"name": "r²SCAN+rVV10, from the harmonic vibrations at Γ and the Born charges, with those charges from Berry phases, and with the electronic permittivity in PBEsol+U (U = 3.9 eV on Mn)", "program": "dft", "known_error": "In our tests of r²SCAN on 200 measured infrared and Raman lines of 41 crystals, half of the frequencies were within 1.6% and nine in ten within 7%, soft ones worst, but no intensity was compared with a measurement; none of those tests was on a magnet."}, "notes": ["By symmetry, the optical modes are 4Ag + 5B1g + 3B2g + 3B3g, seen in Raman spectra alone; 2B1u + 4B2u + 4B3u, seen in infrared spectra alone; and 2Au, seen in neither.", "Only a few kinds of bond are examined in naming a mode's motion, so it may also stretch others.", "The magnetic order has less symmetry than the atoms, and the modes are averaged over its domains, so any splitting that it causes is left out.", "The lines are at their harmonic, transverse frequencies. Stability away from Γ wasn't calculated. Intensities are areas, averaged over directions and for a mole of the formula as it's written. A relative one has the largest as 100, and is null where symmetry forbids the line. Brackets give the direction of the field that is absorbed. Only the main shares of the kinetic energy are given.", "The remaining notes are on the crystal's structure and ground state.", "Without a U, the gap in r²SCAN+rVV10 of a compound with moments on an open d shell can be several times too narrow.", "r²SCAN+rVV10 can choose the wrong magnetic order, or give one to a crystal that really has none."], "caution": "Some of these results are doubtful; see the notes after them.", "structure": {"cell": {"a": 6.72, "b": 12.798, "c": 6.26}, "sites": [["Sr", "8j", 0.1847, 0.3575, 0], ["Mn", "4a", 0, 0, 0.25], ["As", "8j", 0.2134, 0.1117, 0]], "relaxed_in": "r²SCAN+rVV10", "starting_structure": "a calculated one, made by putting other elements into a structure from the Materials Project or the Crystallography Open Database and relaxing it with the learned potential PET-OMat"}, "values": {"infrared_active_lines": 10, "strongest_line_cm-1": 121, "its_intensity_km_per_mol": 235, "total_intensity_km_per_mol": 1157, "highest_polar_longitudinal_frequency_cm-1": 237, "lines": [{"frequency_cm-1": 82, "symmetry": "B3u (∥ a)", "relative_intensity": 0, "raman_active": false, "kinetic_energy": "Sr 75%"}, {"frequency_cm-1": 87, "symmetry": "B1g", "relative_intensity": null, "raman_active": true, "kinetic_energy": "As 69%, Sr 30%"}, {"frequency_cm-1": 91, "symmetry": "B3g", "relative_intensity": null, "raman_active": true, "kinetic_energy": "Sr 90%"}, {"frequency_cm-1": 97, "symmetry": "Ag", "relative_intensity": null, "raman_active": true, "kinetic_energy": "Sr 64%, As 36%"}, {"frequency_cm-1": 97, "symmetry": "B1g", "relative_intensity": null, "raman_active": true, "kinetic_energy": "Sr 71%, As 20%"}, {"frequency_cm-1": 102, "symmetry": "B2u (∥ b)", "relative_intensity": 13, "raman_active": false, "kinetic_energy": "Sr 86%"}, {"frequency_cm-1": 109, "symmetry": "Au", "relative_intensity": null, "raman_active": false, "kinetic_energy": "Sr 91%"}, {"frequency_cm-1": 110, "symmetry": "B1g", "relative_intensity": null, "raman_active": true, "kinetic_energy": "Sr 66%, As 23%"}, {"frequency_cm-1": 113, "symmetry": "B2u (∥ b)", "relative_intensity": 5, "raman_active": false, "kinetic_energy": "As 91%"}, {"frequency_cm-1": 116, "symmetry": "Ag", "relative_intensity": null, "raman_active": true, "kinetic_energy": "Sr 70%, As 30%"}, {"frequency_cm-1": 116, "symmetry": "B3u (∥ a)", "relative_intensity": 83, "raman_active": false, "kinetic_energy": "As 65%, Sr 35%"}, {"frequency_cm-1": 119, "symmetry": "B2g", "relative_intensity": null, "raman_active": true, "kinetic_energy": "Sr 74%, Mn 22%"}, {"frequency_cm-1": 120, "symmetry": "B2g", "relative_intensity": null, "raman_active": true, "kinetic_energy": "As 64%, Mn 20%, Sr 17%"}, {"frequency_cm-1": 121, "symmetry": "B1u (∥ c)", "relative_intensity": 100, "raman_active": false, "kinetic_energy": "Sr 54%, As 33%"}, {"frequency_cm-1": 123, "symmetry": "B3g", "relative_intensity": null, "raman_active": true, "kinetic_energy": "As 65%, Mn 31%"}, {"frequency_cm-1": 137, "symmetry": "Ag", "relative_intensity": null, "raman_active": true, "kinetic_energy": "Sr 64%, As 36%"}, {"frequency_cm-1": 148, "symmetry": "B1g", "relative_intensity": null, "raman_active": true, "kinetic_energy": "As 54%, Sr 29%, Mn 17%"}, {"frequency_cm-1": 151, "symmetry": "B2u (∥ b)", "relative_intensity": 87, "raman_active": false, "kinetic_energy": "Sr 63%, As 31%"}, {"frequency_cm-1": 153, "symmetry": "B3u (∥ a)", "relative_intensity": 48, "raman_active": false, "kinetic_energy": "As 55%, Sr 39%"}, {"frequency_cm-1": 165, "symmetry": "Au", "relative_intensity": null, "raman_active": false, "kinetic_energy": "As 91%"}, {"frequency_cm-1": 186, "symmetry": "Ag", "relative_intensity": null, "raman_active": true, "kinetic_energy": "As 98%", "motion": "stretches Mn–As"}, {"frequency_cm-1": 199, "symmetry": "B2g", "relative_intensity": null, "raman_active": true, "kinetic_energy": "Mn 58%, As 33%", "motion": "stretches Mn–As"}, {"frequency_cm-1": 203, "symmetry": "B1u (∥ c)", "relative_intensity": 85, "raman_active": false, "kinetic_energy": "Mn 72%, As 28%", "motion": "stretches Mn–As"}, {"frequency_cm-1": 205, "symmetry": "B3g", "relative_intensity": null, "raman_active": true, "kinetic_energy": "Mn 68%, As 26%", "motion": "stretches Mn–As"}, {"frequency_cm-1": 224, "symmetry": "B2u (∥ b)", "relative_intensity": 42, "raman_active": false, "kinetic_energy": "Mn 62%, As 34%", "motion": "stretches Mn–As"}, {"frequency_cm-1": 227, "symmetry": "B3u (∥ a)", "relative_intensity": 30, "raman_active": false, "kinetic_energy": "Mn 69%, As 26%", "motion": "stretches Mn–As"}, {"frequency_cm-1": 231, "symmetry": "B1g", "relative_intensity": null, "raman_active": true, "kinetic_energy": "Mn 61%, As 34%", "motion": "stretches Mn–As"}]}, "ground_state": {"method": "r²SCAN+rVV10", "program": "dft", "energy_above_hull_meV_per_atom": 0, "magnetic_order": "antiferromagnetic"}, "notes_on_the_results": {"notes": ["HSE06 gave no electronic permittivity. The response to a field didn't converge with the k-points of our usual mesh, and no finer one was run. So PBEsol stood in for HSE06, with a U of 3.9 eV on Mn. In our tests PBEsol+U's value was 8 to 34% above HSE06's in seven magnets, and 81% in one with a narrow gap, so it doesn't compare well with another crystal's in HSE06.", "The second strongest line, at 151 cm⁻¹, is 87% as strong as the strongest, so a small error could make them change places.", "The Born charges, as means over directions and each element's atoms, are 2.39 for Sr, 1.11 for Mn and −2.94 for As. A line's dipole needn't follow from the mean Born charges, since their principal values run from 0.85 to 1.51 for Mn and from −3.48 to −2.17 for As."]}, "run_times": {"this_property": ["r²SCAN+rVV10 finite-difference Γ-point phonons with their ground state (20 atoms, 60 k-points, spin-polarised): 11 min on 16 vCPUs (AMD EPYC).", "r²SCAN+rVV10 single point with Berry-phase polarisation, 20 runs (20 atoms, 6×6×6 k-mesh, spin-polarised): 60 s to 4.6 min each on 16 vCPUs (AMD EPYC), summing to 61 min.", "HSE06 single point (20 atoms, 25 k-points, spin-polarised): 81 s on 16 vCPUs (AMD EPYC).", "HSE06 DFPT permittivity and Born charges with their ground state (20 atoms, 25 k-points, spin-polarised): 1.9 h on 32 vCPUs (AMD EPYC).", "PBEsol+U single point (20 atoms, 25 k-points, spin-polarised): 24 s on 4 vCPUs (AMD EPYC).", "PBEsol+U single point (20 atoms, 100 k-points, spin-polarised): 19 s on 16 vCPUs (AMD EPYC).", "PBEsol+U single point with band energies, 5 runs (20 atoms, 100 k-points, spin-polarised): from 23 s (bands at 10 k-points) to 46 s (bands at 64 k-points) on 16 vCPUs (AMD EPYC), summing to 2.5 min.", "PBEsol+U DFPT permittivity and Born charges with their ground state (20 atoms, 60 k-points, further k-points of its own for the field's response, spin-polarised): 3.3 min on 16 vCPUs (AMD EPYC).", "Together these used 84 vCPU-hours."]}}